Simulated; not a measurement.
{"formula": "La4Mg5Ge6", "space_group": "Cmc2_1", "property": "orbital make-up of the electronic states", "method": {"name": "r²SCAN, with Löwdin's projections of the states", "program": "our DFT code", "known_error": "In our tests on 61 crystals, our DFT code and VASP agreed within 0.05 eV on a centre and 1 point on a share nine times in ten, but another choice of orbitals often changes a share by 10 to 60% of itself, and typically moves a centre by 0.1 eV, or by 0.3 for an early metal's d and 0.7 for a metal's p."}, "notes": ["Our DFT code projects the states on free atoms' orbitals, made orthogonal by Löwdin's method, and our own script averages over energy, so counts and shares are approximate.", "A shell's centre is the mean energy of the middle 80% of its filled states, over all its element's atoms, and its marks are the means around their 10% and 90% points. Its count includes its share of the bonds, so a formally empty shell has one too.", "Energies are from the Fermi level, and states are counted down to −12 eV, or −17 for La 5d, Ge 4s and Ge 4p. A shell may have gaps between its marks, so its centre is a mean and needn't be a level. Weight in a distant band can pull a mark far out, and the centre too.", "Densities of states are of both spins, and are converged to about 5%, except beside narrow peaks and in dips. Those at the Fermi level are averaged over about 0.1 eV, so beside a steep edge they take in its tail.", "The rest of the states lies in shells that aren't named, such as most elements' outer s, or in no orbital, as between the atoms. Most metals' empty p shells aren't projected on, so their neighbours' counts and shares take in part of that weight.", "The d shell of La is wide enough to take in part of the neighbours' states, so its weight in the filled states and at the Fermi level can be too high.", "The f shell of La is empty in the free atom, so its count is mixed in from other states, and its weight in the filled states and at the Fermi level depends much on the projection."], "caution": "The crystal's structure or ground state is in some doubt; see the notes after the results.", "values": {"filled_shells": {"La 5d": {"electrons_per_atom": 2.1, "centre_eV": -2.24, "lower_mark_eV": -7.1, "upper_mark_eV": -0.7}, "La 4f": {"electrons_per_atom": 0.2, "centre_eV": -1.32, "lower_mark_eV": -4.1, "upper_mark_eV": -0.4}, "Ge 4s": {"electrons_per_atom": 1.5, "centre_eV": -8.21, "lower_mark_eV": -9.2, "upper_mark_eV": -5.6}, "Ge 4p": {"electrons_per_atom": 3.6, "centre_eV": -1.95, "lower_mark_eV": -3.7, "upper_mark_eV": -0.8}}, "states_at_the_fermi_level_per_eV_per_atom": 0.083, "mean_states_per_eV_per_atom_in_ranges_from_the_fermi_level": {"−1.5 to 0 eV": 0.56, "−0.3 to 0 eV": 0.12, "0 to 0.3 eV": 0.086, "0 to 1.5 eV": 0.39}, "shares_at_the_fermi_level_percent": {"Ge 4p": 46, "La 5d": 37, "La 4f": 10, "Ge 4s": 1, "the rest": 7}, "states_at_the_fermi_level_per_eV_per_atom_of_its_element": {"La 5d": 0.12, "La 4f": 0.03, "Ge 4s": 0.002, "Ge 4p": 0.095}}, "structure": {"cell": {"a": 4.513, "b": 20.185, "c": 16.257}, "sites": [["La", "4a", 0, 0.0118, 0], ["La", "4a", 0, 0.0319, 0.2623], ["La", "4a", 0, 0.1668, 0.8013], ["La", "4a", 0, 0.1764, 0.4426], ["Mg", "4a", 0, 0.1539, 0.1219], ["Mg", "4a", 0, 0.3006, 0.1199], ["Mg", "4a", 0, 0.3413, 0.7622], ["Mg", "4a", 0, 0.3512, 0.4809], ["Mg", "4a", 0, 0.4403, 0.1667], ["Ge", "4a", 0, 0.1147, 0.619], ["Ge", "4a", 0, 0.2233, 0.9802], ["Ge", "4a", 0, 0.2289, 0.2626], ["Ge", "4a", 0, 0.4289, 0.625], ["Ge", "4a", 0, 0.4339, 0.8957], ["Ge", "4a", 0, 0.4447, 0.3501]], "relaxed_in": "r²SCAN", "starting_structure": "a measured one from the Crystallography Open Database"}, "ground_state": {"method": "r²SCAN", "program": "our DFT code", "energy_above_hull_meV_per_atom": 0, "magnetic_order": "none"}, "notes_on_the_results": {"notes": ["Within 1.5 eV of the Fermi level the density of states, per eV and atom and averaged over about 0.1 eV, is highest (0.98) at −1.40 eV. It stays above half of that from −2.28 to −0.63 eV, which reaches beyond those 1.5 eV. Within 1.5 eV of the Fermi level it is lowest (0.076) at +0.05 eV.", "The remaining notes are on the crystal's structure and ground state.", "The ground state's bands, in r²SCAN, touch or overlap only slightly, and that functional can close a real gap."]}, "run_times": {"this_property": ["Our DFT code, r²SCAN single point with density of states (30 atoms, 192 k-points, 900-point k-mesh for the density of states): 16 min on 16 vCPUs (AMD EPYC)."]}}